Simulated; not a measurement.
{"formula": "Nd2NiMnO6", "space_group": "P2_1/c", "property": "refractive index and optical absorption", "method": {"name": "r²SCAN+U by independent particles, moved to HSE06's gap, without excitons, local fields, phonons or spin–orbit coupling", "program": "our DFT code", "known_error": "We have no test on magnets or with 4f electrons held in the core, and in our tests on 54 other crystals with direct gaps over 1.2 eV, it missed the refractive index measured below the gap by 3% on average."}, "notes": ["In a magnet one shift for all transitions is crude, and those within an ion's own shell, which colour many such crystals, are missing. The 4f electrons of Nd are held in the core, so every transition from or to them is missing, and the real crystal can absorb light below these onsets.", "The onsets share the error of HSE06's gap. In our tests on 44 magnetic insulators of 3d metals, HSE06 missed the measured gap, mostly an edge of absorption, by 0.7 eV on average, and was usually too wide.", "Coordinates of k are in the reciprocal axes of the conventional cell.", "The remaining notes are on the crystal's structure and ground state.", "Nd is calculated as trivalent, with its 4f electrons held in the core, so their moment and levels are left out. Its PAW file is pslibrary's, regenerated with an added f projector that was set by agreement with VASP.", "In our tests on oxides, the gap in r²SCAN with a U missed measured ones by 0.5 eV on average, and was about as often too wide as too narrow.", "r²SCAN+U can choose the wrong magnetic order, or give one to a crystal that really has none."], "values": {"refractive_index_at_long_wavelengths": 2.35, "electronic_permittivity": 5.5, "refractive_index_at_589_nm": 2.48, "refractive_index_at_589_nm_by_polarisation": {"at 24° from c": 2.46, "along b": 2.49, "at 11° from a": 2.5}, "birefringence_at_long_wavelengths": 0.029, "birefringence_at_589_nm": 0.033, "abbe_number": 11, "onset_of_direct_absorption_at_1_per_μm_eV": 3.36, "onset_above_band_gap_eV": 0.5, "onset_of_direct_absorption_at_10_per_μm_eV": 3.4, "direct_absorption_at_589_nm_per_μm": 0, "efficiency_of_an_ideal_solar_cell_0.5_μm_thick_by_direct_absorption_percent": 1.6}, "structure": {"cell": {"a": 5.414, "b": 5.501, "c": 9.401, "beta": 125.2}, "sites": [["Nd", "4e", 0.2392, 0.0467, 0.7495], ["Ni", "2a", 0, 0, 0], ["Mn", "2d", 0.5, 0, 0.5], ["O", "4e", 0.1792, 0.2037, 0.4586], ["O", "4e", 0.2549, 0.7202, 0.457], ["O", "4e", 0.3373, 0.0168, 0.2586]], "relaxed_in": "r²SCAN+U (U = 2.4 eV on Ni and 1.7 eV on Mn)", "starting_structure": "a calculated one from the Materials Project"}, "ground_state": {"method": "r²SCAN+U", "program": "our DFT code", "energy_above_hull_meV_per_atom": 0, "magnetic_order_without_4f_moments": "ferromagnetic"}, "notes_on_the_results": {"notes": ["Every transition is moved up by 0.99 eV, which makes the least direct gap 3.36 eV, as in HSE06. The band gap in HSE06 is 2.86 eV, and without phonons nothing is absorbed between the two.", "The transition across r²SCAN+U's least direct gap, at a point near k = (0.38, 0.4, −0.37), is weak: its Kane energy 2|p|²/m is 0.32 eV, as a mean over polarisations. The first transition at that point whose mean Kane energy is 1 eV or more lies 1.88 eV higher. But absorption is strong just above that gap, so the transition across the least direct gap doesn't describe the edge.", "The polarisations' onsets lie close together: their spread, from where one reaches 1 per μm to where all do, is 0.03 eV.", "Up to 10 eV, the mean ε₂, smoothed, has peaks of 7.4 at 3.6 eV, 4.3 at 5.7 eV and 6.3 at 8.8 eV.", "Sunlight (AM1.5G) offers 2.7 mA/cm² above the band gap of 2.86 eV, of which a film 500 nm thick on a mirror, with no reflection at its front, absorbs 0.7 by direct transitions. With only the radiative loss of a perfect absorber with that gap, a film's efficiency would be 1.6%. With so indirect a gap a real film also absorbs with a phonon's help, as silicon does, and could be far more efficient."]}, "run_times": {"this_property": ["Our DFT code, HSE06 single point with band energies (20 atoms, 36 k-points, bands at 10 k-points, spin-polarised): 13 min on 16 vCPUs (AMD EPYC).", "Our DFT code, r²SCAN+U single point with independent-particle optics, 2 runs (20 atoms, 192 k-points, spin-polarised): 60 s (1 k-point for the optics, 68 empty bands) and 27 min (93 empty bands) on 16 vCPUs (AMD EPYC).", "Together these used 11 vCPU-hours."]}}